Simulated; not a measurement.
{"formula": "AgHg2AlTe4", "space_group": "I-42m", "property": "point defect", "of": {"defect": "Ni on Al's site"}, "method": {"name": "r²SCAN+rVV10 supercell at one k-point, searched from several starting structures in PBEsol, corrected for its size, and set against HSE06's band edges", "program": "VASP 6.6.1, with our DFT code for the band edges and the permittivity, and pydefect 0.10.1 for the correction", "known_error": "Twenty-nine levels of Ti to Cu, nearly all in tetrahedral semiconductors, were 0.2 eV from measured ones on average, but both in gaps of over 3.5 eV were 0.8 too high; formation energies were 0.5 eV off for Schottky and Frenkel pairs, nearly all in halides, and a like calculation of neutral oxygen vacancies was 0.8 eV off."}, "notes": ["Charges from +3 to −3 were calculated, in a supercell of 48 atoms whose images lie 11.9 Å apart. There, at one mean-value k-point, away from Γ, VASP relaxed 33 defect structures with PBEsol, and then, with r²SCAN+rVV10, the best at each charge that the defect held. A relaxation stops, often at its first step in the second functional, once it is predicted to gain under 4 meV more in the first or 8 meV in the second, and that gain is counted. One that runs out of steps may have up to 50 meV left. The size correction (after Kumagai and Oba) uses a static permittivity of 14.5 to 18.3 by axis.", "Where Ni has a partly filled d or f shell, its levels are less sure, since r²SCAN misplaces such a shell.", "The remaining notes are on the crystal's structure and ground state.", "The ground state's two gaps alone don't show whether spin–orbit coupling has inverted the bands.", "r²SCAN+rVV10 puts Cu's and Ag's filled d levels too high, so such a compound's gap is typically 0.6 to 1.1 eV too narrow, and can close.", "With spin–orbit coupling a gap in r²SCAN+rVV10 is usually too narrow, unless the bands are inverted, so it needn't be nearer the real one than the gap without."], "caution": "Some of these results are doubtful; see the notes after them.", "values": {"host_band_gap_eV": 0.97, "stable_charges": [1, 0, -1], "transition_levels": [{"charges": "+1/0", "above_valence_band_eV": 0.12, "below_conduction_band_eV": 0.85}, {"charges": "0/-1", "above_valence_band_eV": 0.44, "below_conduction_band_eV": 0.52}], "formation_energy_with_fermi_level_at_valence_band_top_eV": {"+3": 1.39, "+2": 1.16, "+1": 0.82, "0": 0.94, "-1": 1.38, "-2": 2.57, "-3": 4.22}, "formation_energy_with_fermi_level_in_mid_gap_eV": 0.9, "growth_for_these_energies": {"favours_the_defect": "most", "chemical_potentials_from_elements_at_0_K_eV": {"Ni": -0.24, "Al": -1.1}, "in_equilibrium_with": ["elemental Ag", "solid AgAlTe₂ from the Materials Project", "solid NiTe₂ from the Materials Project"]}, "unpaired_electrons": {"+1": 0, "0": 3, "-1": 2}, "capture_of_a_carrier": {"charge_before": 0, "captures": "electron", "zero_phonon_line_eV": 0.53, "relaxation_energy_eV": 0.17, "mean_phonon_energy_meV": 13, "huang_rhys_factor": 13.4, "classical_barrier_to_nonradiative_capture_eV": 0.19, "emission_peak_if_radiative_eV": 0.36, "emission_width_at_300_K_eV": 0.22}}, "structure": {"cell": {"a": 6.433, "c": 12.531}, "sites": [["Ag", "2a", 0, 0, 0], ["Hg", "4d", 0, 0.5, 0.25], ["Al", "2b", 0, 0, 0.5], ["Te", "8i", 0.2401, 0.2401, 0.3834]], "relaxed_in": "r²SCAN+rVV10", "starting_structure": "a calculated one from the Alexandria database"}, "ground_state": {"method": "r²SCAN+rVV10", "program": "our DFT code", "energy_above_hull_meV_per_atom": 2, "magnetic_order": "none"}, "notes_on_the_results": {"notes": ["Aligned by the mean electrostatic potential, HSE06's valence-band top lies 0.25 eV below r²SCAN+rVV10's, and its conduction-band bottom 0.19 eV above r²SCAN+rVV10's, whose gap is 0.53 eV with the supercell's settings. These values leave out spin–orbit coupling, which narrows the ground state's gap by 0.21 eV. Unless it is said below, a deep level stays put while those edges move, so its depth changes by that edge's shift.", "At a charge of −1, with two unpaired electrons and 67% of the atoms' spin on one Ni, it has 4 Te at 2.51 Å, where Al had 4 Te at 2.63 Å. At a charge of 0, with three unpaired electrons and 50% of the atoms' spin on one Ni, it has 4 Te at 2.51 Å, where Al had 4 Te at 2.63 Å. At a charge of +1, it has 4 Te at 2.46 Å, where Al had 4 Te at 2.63 Å.", "These energies put the crystal 2 meV per atom above its competing phases of other formulas, which is within the functional's error, so it is taken as level with them, which narrows the chemical potentials' range or fixes them.", "At a charge of 0 the defect can capture an electron from the conduction-band bottom, which frees 0.53 eV. The atoms then move, by 3.4 amu^½ Å in mass-weighted distance, and give 0.17 eV to phonons, so the emission peaks at 0.36 eV. Of that relaxation, 0.06 eV is the correction for the cell's size, mostly for the ions' polarisation beyond it. The motion and its forces are only those within the cell. By the forces that set off that motion, the phonons' mean energy is 13 meV, and so the Huang–Rhys factor is 13. That makes the band 0.11 eV wide at half its height in the cold, and 0.22 eV at 300 K. The two states' parabolas cross 0.19 eV up, which is the classical barrier to capture without light. Any error in HSE06's gap passes into these energies. Stiff modes rule the phonons' mean energy, so the Huang–Rhys factor is a lower bound. This isn't the light of a transition within Ni's own d or f shells, which wasn't calculated. In our tests in GaN, this method's emission peaks were 0.15 to 0.9 eV too low.", "At a charge of +3 and +2, where it isn't stable, the last carriers may be the band's own, which only so small a cell holds near the defect. The level (+1/0) lies inside r²SCAN's own valence band, and would leave the gap if it moved with that edge to HSE06's. Only the nearest neighbours are listed, so longer bonds may be left out."]}, "run_times": {"this_property": ["Our DFT code, r²SCAN single point, 2 runs (8 atoms): 5 s (32 k-points) and 15 s (147 k-points) on 4 vCPUs (AMD EPYC).", "Our DFT code, r²SCAN single point with band energies, 3 runs (8 atoms): from 11 s (75 k-points, bands at 4 k-points) to 24 s (5×5×5 k-mesh, bands at 61 k-points) on 4 vCPUs (AMD EPYC), summing to 50 s.", "Our DFT code, HSE06 single point with band energies (8 atoms, 75 k-points, bands at 2 k-points): 68 s on 16 vCPUs (AMD EPYC).", "Our DFT code, HSE06 single point (8 atoms, 75 k-points): 53 s on 16 vCPUs (AMD EPYC).", "Our DFT code, r²SCAN DFPT Γ-point phonons, permittivity and Born charges with their ground state (8 atoms, 147 k-points, further k-points of its own for the field's response): 84 s on 16 vCPUs (AMD EPYC).", "pydefect, finite-size charge corrections, 38 runs: 2 to 3 s each on 4 vCPUs (AMD EPYC), summing to 86 s.", "Its runs, timed or not, include those on the perfect crystal, and any on an element, but not those behind its hull of competing phases."]}}